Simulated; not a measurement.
{"subject": "A step of wet etching: the Si–Si bond of Si(OH)–Si under the dimer of a nine-atom cage cut from Si(100) and capped with H, attacked in water by peracetic acid, as an oxidant, with 3 further water molecules", "context": "The cluster is a free molecule that stands for one site of silicon, with no lattice to hold it. The etchant is met in mixtures of HF, H₂O₂ and acetic acid. Clusters and etchants are crossed systematically, so this needn't be a workable etch, and one step's rate isn't a film's etch rate.", "cluster_smiles": "O[Si:1]12[SiH2][SiH]3[SiH2][SiH]1[SiH2][SiH]([SiH2]3)[SiH2:2]2", "etchant_smiles": "[OH:3][O:4]C(C)=O", "numbered_atoms": "1 is the centre, 2 leaves it, and 3 or an atom like it attacks, and parts from 4. Protons on N, O, S and halogens are free to move, so the names are of the starting forms.", "total_charge": 0, "method": {"search": "A learned potential (OrbMol-v2), with a correction for the solvent that we fitted to DFT, searched at random for the complexes, intermediates and saddles, with protons passing directly or by way of the other molecules. It kept only paths on which the named etchant breaks the named bond, though a water may bind the centre too, and which leave the cluster's other bonds whole. So an attack by another of the molecules, on another bond or on a capping group may be faster. Most of that search ran on a quicker network that we taught to copy the potential, which then refined the lowest. All structures are closed shells, so no path by way of radicals, or of the solid's own electrons and holes, was searched.", "structures_and_vibrations": "B3LYP-D4 in PySCF, in a C-PCM continuum of water with SMD's radii (but at least 2 Å for metals), then converged the lowest candidates, followed each saddle downhill to both its ends by relaxations in short steps, and gave the vibrations, by differences of its forces. Its basis is def2-SVP on H to F, and def2-TZVP on heavier atoms without the main groups' f functions, with diffuse functions on N, chalcogens and halogens. Every structure, vibration and energy here is from DFT or beyond. ", "energies": "Final energies are single points by PySCF, in the def2-TZVPD basis with density fitting, in SMD's continuum of water at 25 °C, with SMD18's radii for Br and I and at least 2 Å for each metal. Elements past Kr have def2's scalar-relativistic core potentials, and there is no other relativity, no spin–orbit coupling and no counterpoise correction. The second continuum is C-PCM, with 1.2 times the van der Waals radii (1.32 Å for H, and at least 2.4 Å for metals) and no surface tensions. The values in a vacuum are on the same structures. There most ions with two or more negative charges don't bind their last electrons, which only the basis holds in. CCSD(T) is a composite estimate of its basis limit in a vacuum, with ωB97M-V's solvation energy added: Hartree–Fock in quadruple zeta, MP2's correlation extrapolated from triple and quadruple zeta (both by PySCF), and Psi4's DLPNO-CCSD(T) less its local MP2 in triple zeta, with its normal cut-offs, but for a tight one on pairs and looser ones on triples. The bases are jun-cc-pV(n+d)Z for H, B to F and Al to Cl, cc-pwCVnZ for the d block, and aug-cc-pwCVnZ less its highest diffuse shell for the heavier p block, with core potentials from Cu on. The d block's outer cores and the heavier p block's d shells are correlated, and other cores are frozen. On 14 small reactions of ours, the local approximation was 0.014 eV (0.6% of their mean size) from canonical CCSD(T) on average, and at most 0.04 eV (3%), and bound every complex a little too weakly.", "charges_and_bond_orders": "Charges, Wiberg's bond orders (both in intrinsic atomic orbitals) and frontier levels are ωB97M-V's in SMD. Atoms are numbered by their lines in that point's own structure, and angles are in degrees.", "free_energies": "A free energy adds to each method's energy the zero-point and thermal terms of a rigid rotor and harmonic oscillator, with Grimme's free-rotor entropy for soft modes, at 1 mol/L. Each state is the lowest arrangement that was found for it, with no symmetry number or entropy of conformers, so values are for one bond. Changes of conformer and of hydrogen bonds, the moves of protons away from an intermediate's centre or within the reactants' and products' complexes, and a metal's uptake of water are all taken to be fast.", "barriers_and_rates": "The barrier is the largest rise in free energy along the path, from the separate reactants, their complex, or any intermediate that is reached before that rise's top. B3LYP-D4, with estimated thermal terms, judges which minima off the path are so reached. But where such a minimum seemed deep enough to raise the barrier, and its way in lay within about 30 kJ/mol of that top, ωB97M-V at 25 °C settles it for all methods. Every method's barrier is along the path that is lowest by ωB97M-V, which needn't be its own lowest. Rates are Eyring's, with no tunnelling or recrossing. The continuum is that of pure water at 25 °C at every temperature, which is a rough stand-in for a hot or concentrated bath, and its own entropy is counted in the energy. Bringing molecules together costs a gas's entropy here, so a barrier from the separate reactants probably grows too fast with temperature, by roughly 15 kJ/mol in 100 K, and these rates give no reliable activation energy."}, "known_errors": "These calculations missed their check against measurements, in every method. On 31 measured rates of molecules in water, ωB97M-V's barriers are 13 kJ/mol (17%) off on average, which is over a hundredfold in rate. It orders 49 of 53 clearly different pairs of molecules' rates rightly, but its differences are about as far off as the measured ones are large. Against 19 etch rates of Si, Ge and their compounds, each taken as one site's barrier, it's 27 kJ/mol (30%) off, and orders only 16 of 21 clear pairs rightly, so it doesn't predict selectivities. Its 22 activation energies are 30 kJ/mol (51%) too low on average. No molecule tested an oxidation, fluoride's attack on Si, or any bond of Si or Ge but Si–O, and nothing tested HfO₂, ZrO₂, a low-k film or any III–V compound but AlN. For Si–Si and Si–H bonds, ωB97M-V's barriers are 4 kJ/mol (5%) off on average against five etch rates of silicon, in baths with no oxidant. In our oxidations by peroxides, ωB97M-V is on average 14 kJ/mol (about 12% of the barrier) above CCSD(T) at 100 highest saddles whose O–O is over 1.7 Å, by up to 49, but on average level with it at 292 shorter ones. So a barrier with a long O–O is probably too high, and its choice between two mechanisms with unlike O–O lengths is unreliable. The products' complex is the lowest oxidised form that was found, which may lie further steps beyond the last saddle. In our own tests, three new searches in place of the one, with an earlier and less thorough way of following them up, moved 102 barriers by 4 kJ/mol (6%) on average, 13 of them by over 10, and by at most 26. Converging and vibrating the structures again in a triple-zeta basis on every atom moved 21 smaller cases' barriers by 1.2 kJ/mol (1.4%) on average, and by at most 4. The forces leave out the grid's response. Adding it, on a finer grid, moved 34 structures' free energies by 0.3 kJ/mol on average (0.4% of a typical barrier), and by at most 3.", "separate_reactants": {"about": "The zero of every level is the cluster alone at 1 mol/L, and the etchant together with its waters at 1 mol/L, each in the continuum.", "cluster": {"centre": "Si2", "centre's_charge": 0.56, "centre's_neighbours": [{"atoms": "Si2–Si10", "group": "SiH₂(Si), which leaves", "length_ang": 2.359, "bond_order": 0.94, "charge": 0.19}, {"atoms": "Si2–O1", "group": "OH", "length_ang": 1.675, "bond_order": 0.75, "charge": -0.89, "hydrogen_bonds_accepted": 0, "angle_from_the_leaving_atom": 116}, {"atoms": "Si2–Si3", "group": "SiH₂(Si)", "length_ang": 2.351, "bond_order": 0.97, "charge": 0.21, "angle_from_the_leaving_atom": 105}, {"atoms": "Si2–Si8", "group": "SiH(Si)(Si)", "length_ang": 2.385, "bond_order": 0.92, "charge": -0.01, "angle_from_the_leaving_atom": 104}], "highest_filled_eV": -8.771, "lowest_empty_eV": 0.024}, "etchant_with_its_waters": {"molecules": "C₂H₄O₃ + 3 H₂O", "highest_filled_eV": -11.032}}, "mechanism": "oxidation in several steps", "lowest_path_found": [{"point": "the reactants' complex", "molecules": "Si₉H₁₄O + C₂H₄O₃ + 3 H₂O", "free_energy_at_25_C_kJ_per_mol": {"ωB97M-V": 14.3, "PBE0-D3(BJ)": 10.6, "r²SCAN-D4": 13.8, "LC-ωPBE-D3(BJ)": 11.6, "ωB97M-V in C-PCM": 21.1}, "energy_without_thermal_terms_by_ωB97M-V_kJ_per_mol": -45.5, "centre": "Si2", "centre's_charge": 0.54, "centre's_neighbours": [{"atoms": "Si2–Si10", "group": "SiH₂(Si), which leaves", "length_ang": 2.351, "bond_order": 0.97, "charge": 0.22}, {"atoms": "Si2–O1", "group": "OH", "length_ang": 1.673, "bond_order": 0.75, "charge": -0.86, "hydrogen_bonds_accepted": 1, "angle_from_the_leaving_atom": 111}, {"atoms": "Si2–Si3", "group": "SiH₂(Si)", "length_ang": 2.357, "bond_order": 0.95, "charge": 0.2, "angle_from_the_leaving_atom": 106}, {"atoms": "Si2–Si6", "group": "SiH(Si)(Si)", "length_ang": 2.385, "bond_order": 0.92, "charge": -0.02, "angle_from_the_leaving_atom": 105}]}, {"point": "saddle 1", "what": "Between the two ends of its descents, Si2–O11 forms, H33 moves from O11 to O18 and H41 moves from O18 to O17.", "unstable_mode_per_cm": "487i", "that_mode_mostly_changes": ["O17–H41", "O18–H41"], "free_energy_at_25_C_kJ_per_mol": {"ωB97M-V": 78.4, "PBE0-D3(BJ)": 72.5, "r²SCAN-D4": 60.3, "LC-ωPBE-D3(BJ)": 82.2, "ωB97M-V in C-PCM": 91.4}, "energy_without_thermal_terms_by_ωB97M-V_kJ_per_mol": 20.0, "centre": "Si2", "centre's_charge": 0.72, "centre's_neighbours": [{"atoms": "Si2–Si10", "group": "SiH₂(Si), which leaves", "length_ang": 2.39, "bond_order": 0.87, "charge": 0.15}, {"atoms": "Si2–O1", "group": "OH", "length_ang": 1.712, "bond_order": 0.67, "charge": -0.86, "hydrogen_bonds_accepted": 1, "angle_from_the_leaving_atom": 132}, {"atoms": "Si2–Si3", "group": "SiH₂(Si)", "length_ang": 2.454, "bond_order": 0.8, "charge": 0.08, "angle_from_the_leaving_atom": 93}, {"atoms": "Si2–Si6", "group": "SiH(Si)(Si)", "length_ang": 2.382, "bond_order": 0.91, "charge": -0.01, "angle_from_the_leaving_atom": 107}, {"atoms": "Si2–O11", "group": "O(O)", "length_ang": 1.953, "bond_order": 0.36, "charge": -0.5, "hydrogen_bonds_accepted": 1, "angle_from_the_leaving_atom": 81}], "other_changing_bonds": [{"atoms": "O17–H41", "length_ang": 1.225, "bond_order": 0.4}, {"atoms": "O18–H41", "length_ang": 1.192, "bond_order": 0.43}]}, {"point": "intermediate 1", "what": "an adduct", "molecules": "Si₉C₂H₁₇O₄⁻ + H₃O⁺ + 2 H₂O", "free_energy_at_25_C_kJ_per_mol": {"ωB97M-V": 72.1, "PBE0-D3(BJ)": 69.3, "r²SCAN-D4": 52.6, "LC-ωPBE-D3(BJ)": 84.2, "ωB97M-V in C-PCM": 81.0}, "energy_without_thermal_terms_by_ωB97M-V_kJ_per_mol": 4.5, "centre": "Si2", "centre's_charge": 0.76, "centre's_neighbours": [{"atoms": "Si2–Si10", "group": "SiH₂(Si), which leaves", "length_ang": 2.4, "bond_order": 0.85, "charge": 0.16}, {"atoms": "Si2–O1", "group": "OH", "length_ang": 1.731, "bond_order": 0.63, "charge": -0.83, "hydrogen_bonds_accepted": 1, "angle_from_the_leaving_atom": 133}, {"atoms": "Si2–Si3", "group": "SiH₂(Si)", "length_ang": 2.479, "bond_order": 0.78, "charge": 0.05, "angle_from_the_leaving_atom": 91}, {"atoms": "Si2–Si6", "group": "SiH(Si)(Si)", "length_ang": 2.385, "bond_order": 0.9, "charge": -0.03, "angle_from_the_leaving_atom": 107}, {"atoms": "Si2–O11", "group": "O(O)", "length_ang": 1.857, "bond_order": 0.42, "charge": -0.52, "hydrogen_bonds_accepted": 1, "angle_from_the_leaving_atom": 80}]}, {"point": "saddle 2", "what": "Between the two ends of its descents, Si10–O11 forms, Si2–Si10 breaks and O11–O12 breaks.", "unstable_mode_per_cm": "216i", "that_mode_mostly_changes": ["O11–O12", "Si10–O11", "Si2–O11"], "free_energy_at_25_C_kJ_per_mol": {"ωB97M-V": 78.2, "PBE0-D3(BJ)": 71.5, "r²SCAN-D4": 46.9, "LC-ωPBE-D3(BJ)": 94.9, "ωB97M-V in C-PCM": 86.9}, "energy_without_thermal_terms_by_ωB97M-V_kJ_per_mol": 11.4, "centre": "Si2", "centre's_charge": 0.78, "centre's_neighbours": [{"atoms": "Si2–Si10", "group": "SiH₂(Si), which leaves", "length_ang": 2.429, "bond_order": 0.8, "charge": 0.17}, {"atoms": "Si2–O1", "group": "OH", "length_ang": 1.732, "bond_order": 0.63, "charge": -0.83, "hydrogen_bonds_accepted": 1, "angle_from_the_leaving_atom": 136}, {"atoms": "Si2–Si3", "group": "SiH₂(Si)", "length_ang": 2.468, "bond_order": 0.79, "charge": 0.06, "angle_from_the_leaving_atom": 91}, {"atoms": "Si2–Si6", "group": "SiH(Si)(Si)", "length_ang": 2.382, "bond_order": 0.9, "charge": -0.03, "angle_from_the_leaving_atom": 107}, {"atoms": "Si2–O11", "group": "O(O)", "length_ang": 1.813, "bond_order": 0.47, "charge": -0.53, "hydrogen_bonds_accepted": 1, "angle_from_the_leaving_atom": 76}], "other_changing_bonds": [{"atoms": "Si10–O11", "length_ang": 2.653, "bond_order": 0.1}, {"atoms": "O11–O12", "length_ang": 1.545, "bond_order": 0.84}]}, {"point": "the products' complex", "molecules": "Si₉H₁₄O₂ + C₂H₄O₂ + 3 H₂O", "free_energy_at_25_C_kJ_per_mol": {"ωB97M-V": -499.2, "PBE0-D3(BJ)": -476.4, "r²SCAN-D4": -484.9, "LC-ωPBE-D3(BJ)": -492.9, "ωB97M-V in C-PCM": -495.1}, "energy_without_thermal_terms_by_ωB97M-V_kJ_per_mol": -568.1, "centre": "Si2", "centre's_charge": 1.09, "centre's_neighbours": [{"atoms": "Si2–Si10", "group": "SiH₂(O)(Si), which leaves", "length_ang": 3.118, "bond_order": 0, "charge": 0.86}, {"atoms": "Si2–O1", "group": "OH", "length_ang": 1.649, "bond_order": 0.8, "charge": -0.88, "hydrogen_bonds_accepted": 1}, {"atoms": "Si2–Si3", "group": "SiH₂(Si)", "length_ang": 2.361, "bond_order": 0.92, "charge": 0.16}, {"atoms": "Si2–Si6", "group": "SiH(Si)(Si)", "length_ang": 2.373, "bond_order": 0.9, "charge": -0.04}, {"atoms": "Si2–O11", "group": "O(Si)", "length_ang": 1.658, "bond_order": 0.7, "charge": -1.0, "hydrogen_bonds_accepted": 0}]}], "barrier": {"at_25_C_kJ_per_mol": {"ωB97M-V": 78.4, "PBE0-D3(BJ)": 72.5, "r²SCAN-D4": 60.3, "LC-ωPBE-D3(BJ)": 94.9, "ωB97M-V in C-PCM": 91.4}, "range_over_the_methods_kJ_per_mol": 34.6, "that_range_as_percent_of_ωB97M-V's_barrier": 44, "by_ωB97M-V_it_runs": "from the separate reactants to saddle 1", "its_parts_by_ωB97M-V_kJ_per_mol": {"energy_in_a_vacuum": 62.1, "the_continuum": -42.0, "zero_point_energy": -2.4, "thermal_enthalpy": -2.5, "minus_T_times_entropy": 63.2}, "the_same_rise_by_the_structures'_B3LYP-D4_kJ_per_mol": 79.2}, "rates": [{"celsius": 25, "barrier_by_ωB97M-V_kJ_per_mol": 78.4, "log10_of_the_rate_per_second_with_1_mol_per_L_of_etchant": {"ωB97M-V": -0.9, "PBE0-D3(BJ)": 0.1, "r²SCAN-D4": 2.2, "LC-ωPBE-D3(BJ)": -3.8, "ωB97M-V in C-PCM": -3.2}, "log10_of_the_dilute_rate_constant_from_the_separate_reactants_by_ωB97M-V_L_per_mol_s": -0.9}, {"celsius": 80, "barrier_by_ωB97M-V_kJ_per_mol": 90.4, "log10_of_the_rate_per_second_with_1_mol_per_L_of_etchant": {"ωB97M-V": -0.5, "PBE0-D3(BJ)": 0.4, "r²SCAN-D4": 2.2, "LC-ωPBE-D3(BJ)": -2.9, "ωB97M-V in C-PCM": -2.4}}], "another_path": {"mechanism": "oxidation in one step", "points": ["the reactants' complex", {"point": "saddle 3", "what": "Between the two ends of its descents, Si2–O11 forms, Si10–O11 forms, Si2–Si10 breaks, O11–O12 breaks and H42 moves from O11 to O15.", "unstable_mode_per_cm": "356i", "that_mode_mostly_changes": ["O11–O12", "Si10–O11", "Si2–O11"], "free_energy_at_25_C_kJ_per_mol": {"ωB97M-V": 80.8, "PBE0-D3(BJ)": 74.0, "r²SCAN-D4": 48.8, "LC-ωPBE-D3(BJ)": 97.0, "ωB97M-V in C-PCM": 98.7}, "energy_without_thermal_terms_by_ωB97M-V_kJ_per_mol": 22.0, "centre": "Si2", "centre's_charge": 0.76, "centre's_neighbours": [{"atoms": "Si2–Si10", "group": "SiH₂(Si), which leaves", "length_ang": 2.445, "bond_order": 0.77, "charge": 0.16}, {"atoms": "Si2–O1", "group": "OH", "length_ang": 1.717, "bond_order": 0.66, "charge": -0.87, "hydrogen_bonds_accepted": 1, "angle_from_the_leaving_atom": 136}, {"atoms": "Si2–Si3", "group": "SiH₂(Si)", "length_ang": 2.444, "bond_order": 0.8, "charge": 0.1, "angle_from_the_leaving_atom": 91}, {"atoms": "Si2–Si6", "group": "SiH(Si)(Si)", "length_ang": 2.378, "bond_order": 0.91, "charge": -0.02, "angle_from_the_leaving_atom": 107}, {"atoms": "Si2–O11", "group": "O(O)", "length_ang": 1.852, "bond_order": 0.44, "charge": -0.52, "hydrogen_bonds_accepted": 1, "angle_from_the_leaving_atom": 74}], "other_changing_bonds": [{"atoms": "Si10–O11", "length_ang": 2.638, "bond_order": 0.11}, {"atoms": "O11–O12", "length_ang": 1.566, "bond_order": 0.82}], "other_imaginary_modes_counted_as_real_per_cm": ["28i"]}, "the products' complex"], "barrier_at_25_C_kJ_per_mol": {"ωB97M-V": 80.8, "PBE0-D3(BJ)": 74.0, "r²SCAN-D4": 48.8, "LC-ωPBE-D3(BJ)": 97.0, "ωB97M-V in C-PCM": 98.7}}, "net_reaction": {"about": "That bond's reaction with the neutral reagent, between separate molecules in the continuum with no explicit water, each at 1 mol/L but for water, which is pure. The path's own products may differ from these, as by taking up water. Against eight measured equilibria, ωB97M-V's net reactions are 28 kJ/mol (109%) too favourable for the four in which HF replaces a borate's OH, and 6 (47%) off on average for the rest.", "smiles": "CC(=O)OO + O[Si]12[SiH2][SiH]3[SiH2][SiH]([SiH2][SiH]1[SiH2]3)[SiH2]2 >> CC(=O)O + O[Si]12O[SiH2][SiH]3[SiH2][SiH]([SiH2][SiH]1[SiH2]3)[SiH2]2", "free_energy_at_25_C_kJ_per_mol": {"ωB97M-V": -511.5, "PBE0-D3(BJ)": -482.7, "r²SCAN-D4": -491.1, "LC-ωPBE-D3(BJ)": -503.2, "CCSD(T)": -514.2, "ωB97M-V in C-PCM": -511.6}, "energy_without_thermal_terms_by_ωB97M-V_kJ_per_mol": -519.5}, "other_saddles_or_held_points": {"about": "These are the structures' own B3LYP-D4 energies, with no thermal terms, above the reactants' complex. None is on the paths above.", "list": [{"between": ["the reactants' complex", "an adduct"], "is_a_saddle": true, "energy_kJ_per_mol": 67.0, "changing_bonds_ang": ["O–H 1.13", "Si–O 2.04", "O–H 1.29"]}, {"between": ["an adduct", "a side reaction's product"], "is_a_saddle": true, "energy_kJ_per_mol": 69.2, "changing_bonds_ang": ["Si–Si 2.44", "Si–O 1.89", "Si–O 2.58", "O–O 1.56", "O–H 1.55"]}, {"between": ["intermediate 1", "a side reaction's product"], "is_a_saddle": true, "energy_kJ_per_mol": 71.3, "changing_bonds_ang": ["O–H 1.24", "O–H 1.18"]}, {"between": ["the reactants' complex", "a side reaction's product"], "is_a_saddle": true, "energy_kJ_per_mol": 74.6, "changing_bonds_ang": ["Si–O 2.41"]}]}, "starts_in_the_search": 7298, "series": ["A bond under the dimer of a nine-atom cage cut from Si(100) and capped with H, in which what changes is the centre's groups", "Si–Si bonds of a centre with OH in cages cut from silicon, in which what changes is the site", "Si(OH)–Si under the dimer of a nine-atom cage cut from Si(100) and capped with H with each etchant"], "structures_ang": {"the separate cluster": ["O 1.632 2.404 2.066", "Si 0.720 1.364 1.121", "Si -0.657 0.031 2.483", "Si -0.992 -1.826 1.080", "Si -2.160 -1.159 -0.849", "Si -1.082 0.624 -1.941", "Si 1.153 0.042 -2.372", "Si 1.981 -0.185 -0.182", "Si 1.240 -2.302 0.526", "Si -0.736 2.389 -0.426", "H 2.243 3.008 1.614", "H 0.052 -0.396 3.721", "H -1.915 0.724 2.873", "H -1.702 -2.949 1.753", "H -3.542 -0.747 -0.473", "H -2.273 -2.315 -1.782", "H -1.847 1.025 -3.154", "H 1.828 1.151 -3.103", "H 1.306 -1.205 -3.169", "H 3.453 0.009 -0.069", "H 1.387 -3.340 -0.531", "H 1.971 -2.763 1.740", "H -0.075 3.524 -1.130", "H -1.987 2.892 0.205"], "the reactants' complex": ["O -1.480 1.028 -1.513", "Si -0.490 1.397 -0.215", "Si -1.599 2.389 1.612", "Si -0.096 1.902 3.353", "Si 0.137 -0.410 3.015", "Si 0.658 -0.471 0.724", "Si 2.937 0.093 0.593", "Si 2.819 2.428 0.817", "Si 1.958 2.972 2.939", "Si 1.214 2.892 -0.836", "O -0.549 0.255 -3.829", "O 0.613 -0.456 -3.394", "C 0.354 -1.723 -2.996", "C 1.628 -2.449 -2.697", "O -0.771 -2.174 -2.920", "O -2.959 -2.395 0.697", "O -3.623 -0.356 -0.948", "O -1.392 -3.998 -0.880", "H -2.315 0.499 -1.308", "H -2.905 1.723 1.879", "H -1.845 3.844 1.419", "H -0.608 2.271 4.703", "H 1.180 -1.047 3.864", "H -1.163 -1.090 3.282", "H 0.322 -1.763 0.072", "H 3.517 -0.255 -0.733", "H 3.752 -0.569 1.649", "H 4.115 3.128 0.593", "H 2.942 2.573 3.985", "H 1.773 4.447 3.035", "H 1.764 2.557 -2.179", "H 0.755 4.307 -0.852", "H -0.932 0.593 -2.956", "H 1.452 -3.164 -1.883", "H 1.913 -3.008 -3.604", "H 2.439 -1.756 -2.439", "H -2.440 -2.137 1.474", "H -2.368 -2.990 0.170", "H -3.391 -1.081 -0.308", "H -4.274 0.194 -0.487", "H -1.155 -3.451 -1.660", "H -1.888 -4.749 -1.240"], "saddle 1": ["O 1.283 0.948 1.800", "Si 0.597 0.429 0.319", "Si 2.842 0.203 -0.645", "Si 2.641 0.719 -2.928", "Si 1.394 2.696 -2.726", "Si -0.281 2.016 -1.226", "Si -1.755 0.747 -2.548", "Si -0.615 -1.298 -2.704", "Si 1.332 -0.929 -3.963", "Si -0.079 -1.731 -0.449", "O -1.129 0.306 1.225", "O -1.475 1.519 1.988", "C -2.797 1.776 2.050", "C -3.743 0.828 1.389", "O -3.112 2.782 2.664", "O 2.660 -0.960 3.164", "O 0.740 -2.701 3.319", "O -1.308 -1.431 3.141", "H 0.644 1.245 2.468", "H 3.494 -1.134 -0.475", "H 3.826 1.187 -0.087", "H 3.919 0.904 -3.677", "H 0.836 3.214 -4.007", "H 2.256 3.769 -2.150", "H -0.985 3.165 -0.586", "H -3.071 0.552 -1.876", "H -2.023 1.358 -3.882", "H -1.427 -2.387 -3.322", "H 0.962 -0.531 -5.351", "H 2.112 -2.197 -4.065", "H 1.035 -2.718 -0.347", "H -1.267 -2.367 0.189", "H -1.248 -0.774 2.365", "H -3.513 0.755 0.317", "H -3.624 -0.178 1.815", "H -4.768 1.186 1.537", "H 2.242 -0.223 2.649", "H 3.424 -1.244 2.638", "H 1.527 -2.062 3.232", "H 0.815 -3.342 2.593", "H -0.305 -2.071 3.203", "H -2.053 -2.026 2.949"], "intermediate 1": ["O 1.559 0.312 1.586", "Si 0.881 -0.057 0.037", "Si 3.104 -0.076 -1.059", "Si 2.788 0.753 -3.233", "Si 1.503 2.643 -2.702", "Si -0.082 1.707 -1.246", "Si -1.586 0.585 -2.666", "Si -0.403 -1.381 -3.157", "Si 1.473 -0.775 -4.433", "Si 0.275 -2.123 -1.023", "O -0.716 -0.425 0.910", "O -1.166 0.638 1.846", "C -2.480 0.637 2.079", "C -3.365 -0.272 1.295", "O -2.859 1.408 2.958", "O 0.761 -0.371 3.917", "O -0.753 1.501 4.832", "O -0.731 -2.243 2.974", "H 2.490 0.580 1.578", "H 3.808 -1.397 -1.103", "H 4.081 0.855 -0.398", "H 4.028 1.076 -3.999", "H 0.878 3.316 -3.876", "H 2.364 3.651 -2.017", "H -0.787 2.736 -0.427", "H -2.863 0.261 -1.970", "H -1.934 1.361 -3.891", "H -1.214 -2.396 -3.893", "H 1.033 -0.195 -5.735", "H 2.280 -1.989 -4.747", "H 1.443 -3.043 -1.142", "H -0.836 -2.925 -0.434", "H -0.765 -1.787 2.099", "H -3.202 -0.125 0.219", "H -3.108 -1.317 1.523", "H -4.410 -0.075 1.562", "H 1.103 -0.044 3.003", "H 0.151 0.361 4.299", "H -1.533 1.577 4.235", "H -1.116 1.310 5.712", "H 0.172 -1.172 3.674", "H -0.269 -3.081 2.814"], "saddle 2": ["O 1.539 0.460 1.571", "Si 0.871 0.005 0.039", "Si 3.087 -0.137 -1.039", "Si 2.805 0.685 -3.221", "Si 1.586 2.627 -2.724", "Si -0.047 1.770 -1.271", "Si -1.591 0.684 -2.672", "Si -0.468 -1.320 -3.149", "Si 1.435 -0.795 -4.421", "Si 0.188 -2.075 -1.014", "O -0.681 -0.424 0.872", "O -1.212 0.637 1.863", "C -2.515 0.540 2.096", "C -3.346 -0.398 1.284", "O -2.949 1.253 3.002", "O 0.794 -0.278 3.906", "O -0.840 1.473 4.849", "O -0.600 -2.228 2.971", "H 2.462 0.754 1.552", "H 3.724 -1.489 -1.058", "H 4.094 0.761 -0.379", "H 4.063 0.952 -3.980", "H 1.001 3.306 -3.914", "H 2.474 3.612 -2.039", "H -0.707 2.833 -0.458", "H -2.870 0.401 -1.960", "H -1.927 1.458 -3.901", "H -1.309 -2.314 -3.878", "H 1.029 -0.200 -5.726", "H 2.192 -2.044 -4.725", "H 1.346 -3.009 -1.132", "H -0.932 -2.873 -0.439", "H -0.667 -1.784 2.093", "H -3.198 -0.203 0.213", "H -3.021 -1.432 1.474", "H -4.400 -0.279 1.559", "H 1.111 0.077 2.994", "H 0.139 0.411 4.298", "H -1.629 1.493 4.259", "H -1.178 1.247 5.730", "H 0.253 -1.111 3.660", "H -0.104 -3.046 2.813"], "the products' complex": ["O -2.156 -1.275 0.507", "Si -1.031 -0.704 -0.554", "Si -1.270 -1.772 -2.646", "Si -0.669 -0.056 -4.134", "Si -1.835 1.761 -3.198", "Si -1.181 1.632 -0.941", "Si 0.993 2.525 -0.912", "Si 2.364 0.851 -1.825", "Si 1.641 0.367 -4.011", "Si 2.068 -1.030 -0.442", "O 0.478 -1.061 0.034", "O -0.039 1.305 2.796", "C 1.042 0.782 3.074", "C 2.349 1.515 2.974", "O 1.163 -0.467 3.469", "O -0.981 -1.867 3.874", "O -2.483 0.167 2.710", "O -1.406 -3.640 1.796", "H -2.350 -0.724 1.320", "H -2.687 -2.163 -2.882", "H -0.410 -2.981 -2.760", "H -1.050 -0.340 -5.546", "H -1.478 3.066 -3.817", "H -3.302 1.554 -3.356", "H -2.108 2.340 -0.015", "H 1.049 3.761 -1.741", "H 1.439 2.872 0.461", "H 3.801 1.245 -1.859", "H 2.392 -0.813 -4.525", "H 1.962 1.524 -4.894", "H 2.382 -2.298 -1.153", "H 2.902 -0.958 0.781", "H -1.710 -2.888 1.241", "H 2.178 2.594 2.882", "H 2.882 1.159 2.079", "H 2.979 1.293 3.847", "H 0.277 -0.969 3.567", "H -1.721 -1.261 3.667", "H -3.194 0.819 2.795", "H -1.627 0.663 2.774", "H -0.591 -3.948 1.370", "H -1.059 -2.578 3.191"], "saddle 3": ["O 1.637 0.723 1.319", "Si 0.879 0.023 -0.054", "Si 3.050 -0.562 -1.011", "Si 2.803 -0.260 -3.331", "Si 1.779 1.853 -3.322", "Si 0.093 1.525 -1.721", "Si -1.596 0.309 -2.810", "Si -0.666 -1.845 -2.857", "Si 1.266 -1.811 -4.191", "Si -0.032 -2.176 -0.612", "O -0.742 -0.087 0.835", "O -1.166 1.233 1.564", "C -2.488 1.347 1.671", "C -2.867 2.636 2.352", "O -3.285 0.520 1.264", "O 1.894 -1.142 3.355", "O -1.908 0.026 4.767", "O -0.633 -1.427 3.068", "H 1.034 1.243 1.877", "H 3.551 -1.938 -0.709", "H 4.149 0.365 -0.591", "H 4.066 -0.299 -4.126", "H 1.243 2.278 -4.646", "H 2.758 2.889 -2.883", "H -0.428 2.806 -1.162", "H -2.856 0.305 -2.014", "H -1.925 0.826 -4.169", "H -1.610 -2.891 -3.350", "H 0.914 -1.472 -5.600", "H 1.874 -3.173 -4.206", "H 1.047 -3.203 -0.524", "H -1.198 -2.737 0.127", "H -1.135 -0.847 3.749", "H -1.999 3.155 2.777", "H -3.352 3.284 1.605", "H -3.600 2.412 3.141", "H 2.007 -0.499 2.614", "H 2.405 -1.927 3.102", "H -2.867 -0.080 4.658", "H -1.743 0.969 4.605", "H 0.376 -1.380 3.274", "H -0.730 -0.971 2.164"]}, "run_times": ["search by a learned potential (OrbMol-v2) plus a model of solvation (42 atoms): 1,242 s on 32 vCPUs (AMD EPYC).", "convergence of saddles, with the descents to their ends, by B3LYP-D4 in C-PCM water, in PySCF, 8 runs (42 atoms): 270 to 8,156 s each on 32 vCPUs (AMD EPYC, Intel Xeon).", "relaxation of the lowest candidates by B3LYP-D4 in C-PCM water, in PySCF, 3 runs (42 atoms): 1,373 to 1,807 s each on 32 vCPUs (AMD EPYC, Intel Xeon).", "vibrations by B3LYP-D4 in C-PCM water, in PySCF, 20 runs (24 to 42 atoms): 649 to 3,334 s each on 32 vCPUs (AMD EPYC, Intel Xeon).", "search by a learned potential (OrbMol-v2) plus a model of solvation, 3 runs (18 to 25 atoms): 40 to 634 s each on 16 vCPUs (AMD EPYC).", "relaxation of the lowest candidates by B3LYP-D4 in C-PCM water, in PySCF, 2 runs (24 to 25 atoms): 134 to 355 s each on 16 vCPUs (AMD EPYC).", "relaxation of the lowest candidates by B3LYP-D4 in C-PCM water, in PySCF, 3 runs (8 to 18 atoms): 30 to 246 s each on 4 vCPUs (AMD EPYC).", "vibrations by B3LYP-D4 in C-PCM water, in PySCF (18 atoms): 214 s on 16 vCPUs (AMD EPYC).", "search by a learned potential (OrbMol-v2) plus a model of solvation, 2 runs (8 to 9 atoms): 22 to 279 s each on 4 vCPUs (AMD EPYC).", "vibrations by B3LYP-D4 in C-PCM water, in PySCF, 2 runs (8 to 9 atoms): 50 to 58 s each on 4 vCPUs (AMD EPYC).", "def2-TZVPD single points in PySCF, in four functionals in SMD water, and in ωB97M-V also in C-PCM and a vacuum, 6 runs (42 atoms): 1,280 to 1,883 s each on 16 vCPUs (AMD EPYC, Intel Xeon).", "def2-TZVPD single points in PySCF, in four functionals in SMD water, and in ωB97M-V also in C-PCM and a vacuum, 4 runs (8 to 24 atoms): 44 to 795 s each on 4 vCPUs (AMD EPYC).", "def2-TZVPD single points in PySCF, in four functionals in SMD water, and in ωB97M-V also in C-PCM and a vacuum (25 atoms): 645 s on 8 vCPUs (Intel Xeon)."]}